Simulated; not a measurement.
{"formula": "RbLiMo3O10", "space_group": "Pnma", "property": "barrier to an ion's migration", "of": {"ion": "Li", "charge": 1, "mechanism": "interstitial", "path": "the easiest"}, "method": {"name": "HSE06 in a supercell, on paths from nudged elastic bands in the learned potential PET-MAD", "program": "The DFT code, with UPET 0.3.1 and ASE 3.30 for the paths", "known_error": "In our tests on 21 barriers of charged defects in insulators, nearly all of them vacancies, HSE06 missed the measured one by 0.16 eV on average and was too low in 17, where r²SCAN missed by 0.13 eV."}, "notes": ["The barrier is the least energy, above the lowest form of one isolated interstitial, at which the hops that were found join into an endless path. The energy to make the interstitial, its binding to other defects, and zero-point motion are left out.", "The supercell has 120 atoms and repeats every 11.5 Å, with the crystal's lattice held. The interstitial is made by adding Li⁺, against a uniform background charge, so no polaron goes with it. The lattice is r²SCAN's, and HSE06's own could give another barrier. The potential has no notion of charge, so its own energies may be those of another charge.", "The potential's own figures, the hops' lengths and the size corrections come from structures that the learned potential PET-MAD relaxed and DFT didn't. The potential was trained on r²SCAN, and has no notion of charge.", "Each energy has its own size correction, for the strain between the defect and its periodic copies, which the potential finds in a cell of 240 atoms.", "HSE06 samples the supercell's whole zone with one special k-point.", "The limiting hop is that of DFT's path, and needn't be the one that sets the potential's own barrier.", "The search follows a limited number of forms and hops, and can miss a lower path.", "Fixed settings of the search for hops, unless a run says otherwise: BFGS relaxes the defect's forms to 0.015 eV/Å or for 150 steps, whichever comes first. Each hop is first relaxed halfway along, in up to 5 of the roomiest ways past the atoms in between. Only hops that may bear on a barrier, and a few more, get a band, by one of those ways. Another way gets one only if its middle lies below that band's top, so a lower way can be missed. A band starts with 5 to 9 images between its ends, and has springs of 1 eV/Å² and the improved tangent. FIRE moves it to 0.3 eV/Å or for 25 steps, and then, with its top image climbing and looser limits for the others, to 0.04 eV/Å or for 80 steps. A band that passes a resting place is split there. A top image that hasn't settled is then moved on its own, by BFGS. A hop is given up if its ends relax to other places, if over 0.12 eV/Å is left on its top image, or if an atom jumps over 2.2 Å between images. In a larger cell BFGS relaxes each form and saddle to 0.01 eV/Å or for 110 steps, with a saddle kept from moving along its unstable mode, or along its band if none is found. It counts as lost there if its fastest atom's distance to one of its 4 nearest neighbours changes by over 0.3 Å. Any band still running 120 minutes into the search is stopped, and so is any relaxation at 180 minutes.", "Fixed settings of the denser bands in PET-MAD: up to 12 hops that still have no saddle, and may decide the easiest path or the barrier that was asked for, get such bands from two starts, and keep the lower. Those have 7 to 35 images between their ends, whatever number the run has set, and springs of 5 eV/Å². FIRE moves them whole for up to 250 steps, and only then do their top images climb, by BFGS. They are given up 220 minutes into the search, and in this potential the search's other two limits on time are 180 minutes longer than usual.", "Fixed settings of DFT's correction of a hop: it takes up to 10 quasi-Newton steps, which start from the potential's force constants and move no atom over 0.2 Å. They end once the next is predicted to change the energy by under 0.02 eV, or 0.06 after the last that is allowed, and that change is added. A saddle whose first forces reach 0.15 eV/Å (rms) is also tested by a step off it, if any step is left. HSE06 takes its own such steps after the semilocal functional's, from that one's geometry and force constants wherever it has settled the cell.", "The remaining notes are on the crystal's structure and ground state.", "In a wide-gap oxide of Ti, V, Nb, Ta, Mo or W, the gap in r²SCAN is typically 0 to 15% below the measured edge of absorption, by our tests."], "values": {"barrier_eV": 0.5, "path_crosses_the_crystal": "along b", "hops_calculated_in_DFT": [{"between": "form E and form E", "atoms_move_by_Å": [1.36, 0.94, 0.94], "saddle_above_the_lowest_form_eV": 0.45}, {"between": "form B and form D", "atoms_move_in_step": false, "atoms_move_by_Å": [3.31, 0.92], "saddle_above_the_lowest_form_eV": 0.5}, {"between": "form A and form E", "length_Å": 2.21, "saddle_above_the_lowest_form_eV": 0.51}, {"between": "form B and form B", "atoms_move_in_step": false, "atoms_move_by_Å": [3.72, 0.92, 0.92], "saddle_above_the_lowest_form_eV": 0.51}], "energy_above_the_lowest_form_eV": {"form A": 0.0, "form B": 0.02, "form E": 0.38}, "neighbours_of_the_ion_that_moves_farthest": {"at_the_limiting_saddle": "2 O at 1.92 to 1.95 Å, 2 more O at 2.59 to 2.72 Å and 1 Mo at 2.76 Å", "nearest_other_atom_there": "O at 2.93 Å", "nearest_O_there_had_they_not_moved": "2.02 to 2.14 Å"}, "size_correction_in_the_barrier_eV": -0.03, "by_the_learned_potential_alone": {"barrier_eV": 0.54, "energies_along_the_limiting_hop_without_size_correction_eV": [0.07, 0.14, 0.25, 0.43, 0.61, 0.57, 0.52, 0.46, 0.37], "limiting_hop_bows_by_Å": 0.6}}, "structure": {"cell": {"a": 8.643, "b": 7.542, "c": 13.705}, "sites": [["Rb", "4c", 0.0966, 0.25, 0.0979], ["Li", "4c", 0.0605, 0.25, 0.8489], ["Mo", "4c", 0.1745, 0.25, 0.5993], ["Mo", "8d", 0.1318, 0.0016, 0.3977], ["O", "4c", 0.1299, 0.25, 0.4339], ["O", "4c", 0.1558, 0.25, 0.7236], ["O", "4c", 0.372, 0.25, 0.5766], ["O", "4c", 0.418, 0.25, 0.9111], ["O", "8d", 0.1008, 0.0323, 0.2765], ["O", "8d", 0.1142, 0.0132, 0.5657], ["O", "8d", 0.1723, 0.0428, 0.9087]], "relaxed_in": "r²SCAN", "starting_structure": "a measured one from the Crystallography Open Database"}, "ground_state": {"method": "r²SCAN", "program": "dft", "energy_above_hull_meV_per_atom": 0, "magnetic_order": "none"}, "notes_on_the_results": {"notes": ["As the potential relaxes it, without DFT, the interstitial can rest in several forms. Form A is a pair of Li atoms 2.43 Å apart, in place of one on a site of Li. Form B, which is 0.05 eV higher, is a pair of Li atoms 2.98 Å apart, in place of one on a site of Li. Form C, which is 0.28 eV higher, is at (0.11, 0.75, 0.25), with 6 O at 2.03 to 2.19 Å, 4 Mo at 2.74 to 3.08 Å and 1 Li at 2.43 Å. Form D, which is 0.33 eV higher, is at (0.40, 0.25, 0.06), with 4 O at 1.89 to 2.00 Å. Form E, which is 0.44 eV higher, is a pair of Li atoms 3.10 Å apart, in place of one on a site of Li. Form F is 0.76 eV higher.", "The path also needs 1 other kind of hop, with a lower saddle, which this calculation left to the potential.", "For comparison, r²SCAN by the DFT code puts the limiting saddle 0.52 eV above the same form of the interstitial, with the same correction for the cell's size, where HSE06 has 0.50. r²SCAN's forces were already small for the interstitial and the saddle, which it left as the potential had relaxed them.", "On the interstitial as the potential had relaxed it, HSE06 found forces of 0.68 eV/Å (rms), and took 1 step, which moved atoms by up to 0.07 Å. On the saddle as the potential had relaxed it, HSE06 found forces of 0.69 eV/Å (rms), and took 1 step, which moved atoms by up to 0.08 Å.", "Of 32 candidate hops, the potential has a finished band for 26. The search dropped 3 of the 32 beforehand, for lying over about 5 eV halfway or for sliding to another resting place. With no correction for the cell's size, it has the limiting hop's top at 0.61 eV. The lowest hops that this calculation left to the potential are one from form A to form B, of 1.38 Å, with its top at 0.13 eV; one from form A to form C, in which 2 atoms move together, by 1.90 and 1.29 Å, at 0.60 eV; one from form E to form F, in which 2 atoms move together, by 2.80 and 0.94 Å, at 0.80 eV. Those with no finished band include one from form C to form E, in which 3 atoms move, by 3.39, 2.02 and 0.94 Å, whose roughly relaxed middle lies at 0.85 eV.", "HSE06's barrier was sought only for the easiest path. In the semilocal functional, the easiest path takes 0.51 eV, and joining hops into one network in all three directions takes 0.92 eV, by a calculation that rests partly on structures which only the potential relaxed.", "In the supercell the potential has 0.57 eV for the saddle that limits its own easiest path, and on the same structures, with no atom moved, a second potential, PET-OMat, has 0.63 eV."]}, "run_times": {"this_property": ["HSE06 single point, 20 runs: from 18 s (60 atoms, 2 k-points) to 2.4 min (121 atoms, 1 k-point, charged cell) on 16 vCPUs (AMD EPYC), summing to 37 min.", "r²SCAN single point (60 atoms, 2 k-points): 11 s on 4 vCPUs (Intel Xeon).", "r²SCAN single point, 9 runs (121 atoms, 1 k-point, charged cell): 10 to 19 s each on 16 vCPUs (AMD EPYC), summing to 2.2 min.", "The learned potential PET-MAD, relaxations and nudged elastic bands for an interstitial's hops, then single points of the smaller cell in PET-OMat (121 atoms, at least 26 paths, minima and saddles relaxed again with 241 atoms): 3.1 h on 16 vCPUs (AMD EPYC).", "The learned potential PET-MAD, finite-difference Hessian to precondition DFT's steps, 7 runs (121 atoms): 2.0 to 2.3 min each on 4 vCPUs, summing to 16 min.", "Together these used 61 vCPU-hours."]}}